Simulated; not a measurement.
{"formula": "La3ScSi2", "space_group": "Immm", "property": "magnetic moments under pressure", "method": {"name": "r²SCAN, from cells of slightly less and more volume with the shape and atoms relaxed, at 0 K", "program": "dft", "known_error": "In our tests of r²SCAN on three strongly magnetic metals, the net moment's fall with pressure was within 12% of the measured one in two of them, but three times too small in YFe₂, and in 29 crystals whose d ln m/d ln V was 1 or more, another meta-GGA found no magnetic order in half, and typically differed by a factor of two in the rest."}, "caution": "The crystal's structure or ground state is in some doubt; see the notes after the results.", "structure": {"cell": {"a": 4.361, "b": 4.675, "c": 16.45}, "sites": [["La", "2a", 0, 0, 0], ["La", "4j", 0.5, 0, 0.1806], ["Sc", "2c", 0.5, 0.5, 0], ["Si", "4j", 0.5, 0, 0.3739]], "relaxed_in": "r²SCAN", "starting_structure": "a calculated one from the Alexandria database"}, "values": {"log_moment_slope_with_log_volume": 2.29, "hydrostatic_bulk_modulus_GPa": 53.5}, "ground_state": {"method": "r²SCAN", "program": "dft", "energy_above_hull_meV_per_atom": 73, "magnetic_order": "ferromagnetic"}, "notes_on_the_results": {"notes": ["With 2% less and more volume (steps of 0.02 in ln V), and the shape and atoms relaxed, in the same magnetic order, the pressure changes by +1.10 and −1.04 GPa, which is a bulk modulus of 53.5 GPa. Each 1% of volume changes a by 0.50%, b by 0.26% and c by 0.24%.", "The integral of the spin density's size, which is 0.38 μB per atom, changes by −4.89% when squeezed and by +4.29% when stretched, so d ln m/d ln V is 2.29. The net moment changes by −0.093 and +0.081 μB per formula unit.", "The remaining notes are on the crystal's structure and ground state.", "DFT often gives a metal weak moments that the real one lacks, so this one's may not be real."]}, "run_times": {"this_property": ["r²SCAN relaxation in a fixed cell, 6 runs (6 atoms, 576 k-points, spin-polarised): from 13 s to 46 s (both of those: 2 steps) on 16 vCPUs, summing to 2.5 min."]}}